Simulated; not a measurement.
{"formula": "Y2Mo3O12", "space_group": "Pbcn", "property": "band gap", "method": {"name": "HSE06, without phonons or spin–orbit coupling, but for the values that name the coupling", "program": "dft"}, "notes": ["Coordinates of k are in the reciprocal axes of the conventional cell.", "The remaining notes are on the crystal's structure and ground state.", "A real form can lie above another if it is made at high pressure or temperature. DFT can also misrank two forms, as r²SCAN puts rutile above anatase, and hcp Co above bcc."], "caution": "The crystal's structure or ground state is in some doubt; see the notes after the results.", "values": {"band_gap_eV": 5.48, "gap_type": "indirect", "valence_top_at": "Γ", "conduction_bottom_at": "zone-boundary point k = (0, 0.5, 0)", "least_direct_gap_eV": 5.53, "least_direct_gap_at": "zone-boundary point k = (0, 0.5, 0)", "band_gap_with_spin_orbit_eV": 5.47}, "measured": ["Measured on Y2Mo3O12 (phase not stated): optical gap 4.1 eV (undoped, sol-gel sample, absorbs water, optical absorption)."], "structure": {"cell": {"a": 13.981, "b": 10.019, "c": 10.128}, "sites": [["Y", "8d", 0.118, 0.2492, 0.0327], ["Mo", "4c", 0, 0.974, 0.25], ["Mo", "8d", 0.1434, 0.3924, 0.3838], ["O", "8d", 0.0329, 0.3214, 0.4286], ["O", "8d", 0.0606, 0.1273, 0.865], ["O", "8d", 0.0835, 0.0762, 0.1675], ["O", "8d", 0.1395, 0.4338, 0.9111], ["O", "8d", 0.1645, 0.361, 0.215], ["O", "8d", 0.2353, 0.3212, 0.4802]], "relaxed_in": "r²SCAN", "starting_structure": "a calculated one from the Materials Project"}, "ground_state": {"method": "r²SCAN", "program": "dft", "energy_above_hull_meV_per_atom": 8, "band_gap_eV": 4.42, "magnetic_order": "none"}, "notes_on_the_results": {"notes": ["The gap with spin–orbit coupling is HSE06's, less the 0.01 eV that the coupling takes from the gap in r²SCAN on this structure.", "The remaining notes are on the crystal's structure and ground state.", "The crystal lies 8 meV per atom above another structure of this formula, one built by analogy with a form of Sm₂Mo₃O₁₂, in space group C2/c."], "on_the_method": {"known_error": "In our tests on 35 oxides of early transition metals to which it gave over 4 eV, HSE06's gap was always wider than the measured one, mostly an edge of absorption, by 1.0 eV on average."}}, "run_times": {"this_property": ["HSE06 single point with band energies (68 atoms, 4 k-points, bands at 3 k-points): 71 s on 32 vCPUs (AMD EPYC).", "r²SCAN+SOC single point with band energies (68 atoms, 8 k-points, with a search for the band edges over many further k-points): 86 s on 16 vCPUs (AMD EPYC).", "Together these used 61 vCPU-minutes.", "Of these, the runs added for a study of the band edges with spin–orbit coupling (methods run: r²SCAN+SOC) used 23 vCPU-minutes.", "A calculation may also rest on runs that weren't added for it."]}}